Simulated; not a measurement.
{"title": "The residual resistivity of Ni2Al3 (D513) with Cl on sites of Ni, 6.0 for each 100 of all its sites, which is 15% of its Ni sites", "composition, at.%": {"Al": 60.0, "Ni": 34.0, "Cl": 6.0}, "the perfect crystal": "Ni2Al3 (D513), P-3m1 (164)", "series": ["The residual resistivity of Ni2Al3 (D513) with Cl on sites of Ni", "The residual resistivity of Ni2Al3 (D513) with defects, about 6 for each 100 of all the crystal's sites", "The residual resistivity of aluminides with Cl on sites of the other element, about 6 for each 100 of all the crystal's sites"], "method": "The Kubo–Greenwood formula, summed by our own script on the levels and velocities of plane-wave PAW DFT in VASP 6.6.1, in r²SCAN, PBEsol and LDA, all on structures that PBEsol relaxed at 400 eV on 2×2×2 k-points. Each method has one self-consistent run on each cell, on 8 other inequivalent k-points, at 400 eV, with a Gaussian smearing of 0.1 eV and the PBE PAW datasets Al, Cl and Ni. These cells have no spin, since PBEsol, begun with parallel moments, had kept none over 0.15 μB by the end of its relaxation, though its iterations can lose weak ones. A periodic cell conducts perfectly by itself, so each one's conductivity, as a mean over directions, was summed with an added scattering rate η of 0.1 to 0.5 eV (a Lorentzian's half width), and fitted to 1/(ρ + aη) + cη. The result is the cells' mean ρ, and the extrapolation is our own. The atoms are at rest, so it leaves out phonons, as well as grain boundaries, surfaces, spin–orbit coupling and localisation beyond the cell.", "structures found by": "Three supercells of different shapes each had 120 Al and 80 Ni sites. In each, 12 random Ni atoms were replaced by Cl. Each cell was shaken and relaxed on the learned potential PET-MAD, and PBEsol then relaxed its atoms and its cell. The disorder is frozen in, and wasn't annealed. We didn't calculate whether the crystal would hold so much, or would hold it in this form, so a real film may instead have other defects, clusters or a second phase.", "our tests": "We compared about 680 of our results with about 3 defects for each 100 sites, in PBEsol, with the dilute limit by another method and program, which they needn't match exactly. In hosts with ample carriers, about 530 defects with no spin gave a median of 0.99 times that limit, with four fifths between 0.78 and 1.22 times, and all between 0.3 and 2.5. Another 70 weak scatterers, whose limit is under 5 µΩ·cm, gave 0.8 to 2.3 times, and 34 that were run with spin 0.2 to 1.9. In semimetals and other hosts with few carriers, 46 gave 0.1 to 3.3 times. That leaves out the cases that we call unresolved and ten whose guests lay in another place, and no larger amount was compared. The functionals share these errors, so their spread is no bound on them.", "lab check": "This method narrowly passed its lab check on crystals. r²SCAN (or PBEsol, for three with moments) was off by a factor of 1.32 on average, where our limit for passing is 1.35, against the measured residual resistivities of 21 crystals with 2 to 26% of vacancies or solutes. It gave 0.6 to 1.3 times the measured value, but 3.5 times for one nitride whose perfect crystal is unstable. It put in the right order all ten pairs that differ only in amount, and whose measured values differ by over 20%. None had interstitials or exchanged atoms, and none was of NiAl, TiN, Ru, Mo, Rh or Ir.", "doubts": ["Some of these results are doubtful; see the notes after them."], "results": {"r²SCAN": {"the residual resistivity, in µΩ·cm": 168, "the same from each cell alone, µΩ·cm": [156, 177, 171], "the same from η of 0.2 to 0.6 eV, µΩ·cm": 171, "the same for the perfect crystal, which should give zero, µΩ·cm": 0.9, "states at the Fermi level, per eV and atom": 0.23, "the perfect crystal's states there": 0.25}, "PBEsol": {"the residual resistivity, in µΩ·cm": 153, "the same from each cell alone, µΩ·cm": [142, 163, 155], "the same from η of 0.2 to 0.6 eV, µΩ·cm": 156, "the same for the perfect crystal, which should give zero, µΩ·cm": 1.0, "states at the Fermi level, per eV and atom": 0.26, "the perfect crystal's states there": 0.28}, "LDA": {"the residual resistivity, in µΩ·cm": 151, "the same from each cell alone, µΩ·cm": [140, 160, 153], "the same from η of 0.2 to 0.6 eV, µΩ·cm": 154, "the same for the perfect crystal, which should give zero, µΩ·cm": 1.0, "states at the Fermi level, per eV and atom": 0.26, "the perfect crystal's states there": 0.28}}, "the methods' range, as % of their mean": 11, "the resistivity over the number of defects for each 100 of all the sites, µΩ·cm": {"r²SCAN": 28, "PBEsol": 26, "LDA": 25}, "each element's rough share of the states at the Fermi level within the atoms' spheres, in r²SCAN, %": {"Al": 19, "Ni": 79, "Cl": 3}, "the relaxed cells, in PBEsol": {"density, g/cm³": 4.43, "the perfect crystal's density, g/cm³": 4.89, "swelling over the perfect crystal with as many sites, % by volume (unsure by 0.5 points or more)": 6.5, "the largest principal strain of any cell against the perfect crystal, at equal volumes, % (unsure by up to 2 points)": 2.6, "rms move of the atoms from their sites, Å": 0.38, "shortest and typical distance from an atom of the first element to the nearest of the second, Å": {"Cl–Cl": [2.88, 3.01], "Cl–Ni": [2.34, 3.28], "Cl–Al": [2.16, 2.26], "Ni–Ni": [2.56, 2.73], "Ni–Al": [2.24, 2.39], "Al–Al": [2.44, 2.68]}}, "the first cell": {"vectors, Å": [[-5.985, 10.553, 4.979], [12.441, 7.186, 0.262], [-2.235, 3.324, -14.819]], "atoms, Å": [["Al", 6.45, 17.71, 5.18], ["Al", -2.22, 5.31, -11.78], ["Al", -0.25, 4.43, -13.27], ["Al", 10.25, 10.51, -9.77], ["Al", -2.22, 5.79, -6.38], ["Al", -0.15, 4.49, -8.28], ["Al", 10.32, 10.62, -4.66], ["Al", -2.07, 5.81, -1.68], ["Al", -0.1, 4.61, -3.25], ["Al", 10.4, 10.67, 0.28], ["Al", -4.5, 9.39, -11.69], ["Al", 0.04, 4.64, 1.45], ["Al", 7.95, 13.91, -10.01], ["Al", -4.23, 9.24, -6.45], ["Al", -1.7, 8.23, -7.95], ["Al", 8.25, 14.15, -4.66], ["Al", -4.04, 9.39, -1.67], ["Al", -2.25, 8.03, -3.19], ["Al", -3.99, 7.05, 0.13], ["Al", -3.94, 9.37, 3.19], ["Al", -1.86, 8.28, 1.75], ["Al", 6.21, 17.58, -9.64], ["Al", -6.22, 12.72, -6.72], ["Al", -4.12, 11.83, -8.16], ["Al", 6.26, 17.64, -4.67], ["Al", -0.14, 2.25, -6.71], ["Al", -4.18, 11.64, -3.26], ["Al", -6.05, 10.53, 0.05], ["Al", -0.09, 2.28, -1.8], ["Al", -4.03, 11.74, 1.74], ["Al", 1.91, 3.49, -4.97], ["Al", 1.87, 5.81, -1.68], ["Al", 3.56, 4.48, -3.12], ["Al", 1.96, 3.43, -0.37], ["Al", 0.03, 9.41, -11.54], ["Al", 1.08, 7.5, -13.07], ["Al", 0.28, 6.91, -10.0], ["Al", -0.02, 9.41, -6.62], ["Al", 2.16, 8.5, -7.97], ["Al", -0.26, 6.96, -4.85], ["Al", -0.69, 9.62, -1.9], ["Al", 1.44, 8.0, -3.2], ["Al", 0.04, 7.06, 0.03], ["Al", 0.25, 9.47, 3.22], ["Al", 2.23, 8.28, 1.75], ["Al", -1.95, 10.57, -9.85], ["Al", -2.04, 12.78, -6.74], ["Al", 0.09, 11.73, -8.13], ["Al", -2.14, 10.47, -5.08], ["Al", -2.08, 12.35, -1.78], ["Al", -0.23, 11.55, -3.52], ["Al", -1.98, 10.57, 0.25], ["Al", -1.87, 12.85, 3.2], ["Al", 0.15, 11.8, 1.76], ["Al", -4.11, 13.9, -9.97], ["Al", 1.83, 5.09, -11.91], ["Al", -1.9, 15.15, -8.18], ["Al", -4.12, 13.82, -5.09], ["Al", 1.38, 6.21, -6.68], ["Al", -1.32, 14.86, -3.34], ["Al", 0.13, 14.09, 4.95], ["Al", 4.55, 9.53, -11.2], ["Al", 6.27, 8.13, -12.88], ["Al", 4.47, 7.16, -9.1], ["Al", 4.31, 9.47, -6.36], ["Al", 6.38, 8.48, -7.84], ["Al", 3.97, 7.27, -4.85], ["Al", 4.73, 9.77, -1.27], ["Al", 6.46, 8.51, -2.9], ["Al", 4.13, 7.12, 0.18], ["Al", 2.08, 12.84, -11.39], ["Al", 4.13, 11.75, -12.83], ["Al", 2.14, 10.55, -9.63], ["Al", 2.2, 12.95, -6.49], ["Al", 4.15, 11.77, -7.9], ["Al", 1.99, 10.5, -5.42], ["Al", 2.91, 13.31, -1.35], ["Al", 4.75, 11.9, -2.76], ["Al", 2.47, 10.81, 0.73], ["Al", 2.27, 12.98, 3.43], ["Al", 4.48, 11.94, 2.1], ["Al", 0.04, 14.0, -9.78], ["Al", 0.08, 16.44, -6.48], ["Al", 2.12, 15.26, -7.93], ["Al", 0.13, 13.99, -5.27], ["Al", 6.66, 6.17, -6.53], ["Al", 2.38, 15.37, -2.99], ["Al", 0.36, 14.01, 0.32], ["Al", 6.23, 5.98, -0.94], ["Al", 2.53, 15.33, 2.1], ["Al", 8.33, 7.16, -4.67], ["Al", 8.42, 9.54, -1.43], ["Al", 10.34, 8.33, -2.97], ["Al", 8.36, 7.14, 0.24], ["Al", 6.07, 12.77, -11.4], ["Al", 8.12, 11.64, -12.89], ["Al", 6.23, 10.59, -9.55], ["Al", 6.24, 12.94, -6.39], ["Al", 8.04, 11.63, -7.86], ["Al", 6.25, 10.61, -4.72], ["Al", 6.53, 13.16, -1.36], ["Al", 8.27, 11.79, -2.93], ["Al", 6.45, 10.73, 0.46], ["Al", 6.43, 13.11, 3.48], ["Al", 8.43, 11.81, 2.01], ["Al", 4.1, 14.06, -9.73], ["Al", 4.16, 16.45, -6.41], ["Al", 5.93, 15.12, -7.87], ["Al", 4.18, 14.11, -4.69], ["Al", 4.38, 16.53, -1.43], ["Al", 6.3, 15.35, -2.94], ["Al", 4.5, 14.27, 0.51], ["Al", 4.42, 16.59, 3.51], ["Al", 6.45, 15.44, 2.05], ["Al", 2.14, 17.54, -9.7], ["Al", 8.21, 9.35, -11.4], ["Al", 4.19, 18.73, -7.9], ["Al", 2.27, 17.63, -4.69], ["Al", 8.37, 9.43, -6.37], ["Al", 4.29, 18.79, -2.95], ["Cl", -2.31, 6.1, -8.63], ["Cl", -2.4, 7.79, -11.08], ["Cl", -3.82, 8.75, -8.63], ["Cl", 2.7, 6.69, -10.44], ["Cl", 3.62, 8.13, -2.42], ["Cl", 1.45, 9.89, -1.09], ["Cl", 2.45, 4.64, -7.84], ["Cl", 4.78, 4.88, -6.02], ["Cl", 2.75, 9.05, -12.43], ["Cl", 2.75, 11.04, -3.38], ["Cl", 0.75, 12.95, -2.05], ["Cl", 5.67, 5.57, -3.25], ["Ni", 0.0, 2.31, 0.65], ["Ni", -0.15, 4.51, -10.73], ["Ni", -0.17, 4.66, -5.74], ["Ni", -2.18, 5.76, -4.08], ["Ni", -0.07, 4.64, -0.83], ["Ni", -1.99, 5.84, 0.75], ["Ni", -2.13, 8.15, -5.61], ["Ni", -4.14, 9.31, -4.12], ["Ni", -2.01, 8.19, -0.66], ["Ni", -4.01, 9.39, 0.75], ["Ni", -4.08, 11.54, -10.63], ["Ni", -6.16, 12.67, -9.2], ["Ni", -4.15, 11.54, -5.75], ["Ni", -6.16, 12.8, -4.24], ["Ni", -4.06, 11.72, -0.7], ["Ni", -0.09, 2.31, -4.27], ["Ni", -3.95, 11.67, 4.16], ["Ni", 1.87, 5.85, -4.25], ["Ni", 3.94, 4.7, -0.64], ["Ni", 2.0, 5.91, 0.78], ["Ni", 0.05, 9.28, -9.12], ["Ni", 1.89, 8.16, -5.61], ["Ni", -0.15, 9.31, -4.26], ["Ni", 0.14, 9.43, 0.79], ["Ni", 0.09, 11.62, -10.54], ["Ni", -2.05, 12.82, -9.17], ["Ni", -0.04, 11.68, -5.78], ["Ni", -2.04, 12.8, -4.3], ["Ni", -1.94, 12.91, 0.73], ["Ni", 0.19, 11.78, 4.23], ["Ni", 1.84, 5.63, -14.2], ["Ni", -1.98, 15.04, -5.78], ["Ni", 6.24, 8.19, -10.34], ["Ni", 4.24, 9.46, -8.81], ["Ni", 6.23, 8.27, -5.37], ["Ni", 6.38, 8.33, -0.42], ["Ni", 4.39, 9.46, 1.04], ["Ni", 4.16, 11.7, -10.34], ["Ni", 2.11, 12.9, -8.98], ["Ni", 4.21, 11.8, -5.44], ["Ni", 4.47, 11.92, -0.32], ["Ni", 2.43, 13.12, 1.05], ["Ni", 2.09, 15.21, -10.34], ["Ni", 0.05, 16.41, -8.97], ["Ni", 2.17, 15.25, -5.45], ["Ni", 0.33, 16.33, -4.03], ["Ni", 2.4, 15.4, -0.38], ["Ni", 2.29, 15.35, 4.5], ["Ni", 8.33, 9.48, -3.96], ["Ni", 10.39, 8.34, -0.49], ["Ni", 8.4, 9.48, 0.98], ["Ni", 8.17, 11.65, -10.44], ["Ni", 6.16, 12.9, -8.88], ["Ni", 8.27, 11.8, -5.41], ["Ni", 6.29, 13.01, -3.99], ["Ni", 8.4, 11.87, -0.43], ["Ni", 6.45, 13.06, 1.05], ["Ni", 6.12, 15.24, -10.37], ["Ni", 4.19, 16.41, -8.9], ["Ni", 6.23, 15.29, -5.43], ["Ni", 4.3, 16.47, -3.97], ["Ni", 6.42, 15.4, -0.42], ["Ni", 4.36, 16.59, 1.04], ["Ni", 4.19, 18.73, -10.33], ["Ni", 8.16, 9.32, -13.88], ["Ni", 4.26, 18.76, -5.42], ["Ni", 8.29, 9.46, -8.92], ["Ni", 10.35, 8.3, -5.42]]}, "notes_on_the_results": {"doubts": ["In the relaxation up to 13% of a cell's atoms on sites moved by over 0.6 Å, so the lattice has partly rebuilt itself, and the name says only how it began."]}, "run_times": ["relaxations with the learned potential PET-MAD, and not DFT, 4 runs (200 atoms): 23 to 138 s each on 4 vCPUs (AMD EPYC, Intel Xeon).", "PBEsol test for moments, in VASP, 4 runs (200 atoms): 869 to 1,510 s each on 32 vCPUs (AMD EPYC, Intel Xeon).", "PBEsol relaxation, in VASP, 6 runs (200 atoms): 1,028 to 4,403 s each on 32 vCPUs (AMD EPYC, Intel Xeon).", "r²SCAN single point with optical matrix elements, in VASP, 6 runs (200 atoms): 2,112 to 3,762 s each on 32 vCPUs (AMD EPYC, Intel Xeon).", "PBEsol single point with optical matrix elements, in VASP, 6 runs (200 atoms): 1,484 to 2,111 s each on 32 vCPUs (AMD EPYC, Intel Xeon).", "LDA single point with optical matrix elements, in VASP, 6 runs (200 atoms): 1,010 to 1,979 s each on 32 vCPUs (AMD EPYC, Intel Xeon)."]}